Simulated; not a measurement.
{"formula": "U3CrSb5", "space_group": "P6_3/mcm", "property": "orbital make-up of the electronic states", "method": {"name": "r²SCAN, with Löwdin's projections of the states", "program": "our DFT code", "known_error": "In our tests on 61 crystals, our DFT code and VASP agreed within 0.05 eV on a centre and 1 point on a share nine times in ten, but another choice of orbitals often changes a share by 10 to 60% of itself, and typically moves a centre by 0.1 eV, or by 0.3 for an early metal's d and 0.7 for a metal's p."}, "notes": ["Our DFT code projects the states on free atoms' orbitals, made orthogonal by Löwdin's method, and our own script averages over energy, so counts and shares are approximate.", "A shell's centre is the mean energy of the middle 80% of its filled states, over all its element's atoms, and its marks are the means around their 10% and 90% points. Its count includes its share of the bonds, so a formally empty shell has one too.", "Energies are from the Fermi level, and states are counted down to −12 eV, or −17 for U 6d, Cr 3d, Sb 5s and Sb 5p. A shell may have gaps between its marks, so its centre is a mean and needn't be a level. Weight in a distant band can pull a mark far out, and the centre too.", "In reality the 5f states of U are much changed by spin–orbit coupling and by correlation, which are left out, so their figures are only a rough guide.", "Densities of states are of both spins, and are converged to about 5%, except beside narrow peaks and in dips. Those at the Fermi level are averaged over about 0.1 eV, so beside a steep edge they take in its tail.", "The rest of the states lies in shells that aren't named, such as most elements' outer s, or in no orbital, as between the atoms. Most metals' empty p shells aren't projected on, so their neighbours' counts and shares take in part of that weight.", "The d shell of U is wide enough to take in part of the neighbours' states, so its weight in the filled states and at the Fermi level can be too high.", "These states are calculated without spin–orbit coupling, which would split Sb 5p.", "The remaining notes are on the crystal's structure and ground state.", "A partly filled 5f shell has several states in r²SCAN, and a calculation can end in one that is up to 0.1 eV per atom above the lowest, with another gap and another ranking of the magnetic orders. In our tests, r²SCAN's volumes for metals with moments on uranium ran from 4% too small to 7% too large.", "DFT can miss strong correlation in the 5f bands of uranium, so the real states at the Fermi level may be quite different.", "r²SCAN can give a metal moments that are too large, or that the real one lacks, and can choose the wrong order."], "caution": "The crystal's structure or ground state is in some doubt; see the notes after the results.", "structure": {"cell": {"a": 9.258, "c": 6.199}, "sites": [["U", "6g", 0.3867, 0, 0.25], ["Cr", "2b", 0, 0, 0], ["Sb", "4d", "1/3", "2/3", 0], ["Sb", "6g", 0.7431, 0, 0.25]], "relaxed_in": "r²SCAN", "starting_structure": "a calculated one from the Materials Project"}, "values": {"filled_shells": {"U 6d": {"electrons_per_atom": 2.6, "centre_eV": null, "lower_mark_eV": null, "upper_mark_eV": -0.8}, "U 5f": {"electrons_per_atom": 3.1, "centre_eV": -0.74, "lower_mark_eV": -2.0, "upper_mark_eV": -0.2}, "Cr 3d": {"electrons_per_atom": 5.0, "centre_eV": -1.97, "lower_mark_eV": -3.7, "upper_mark_eV": -0.7}, "Sb 5s": {"electrons_per_atom": 1.5, "centre_eV": -9.48, "lower_mark_eV": -10.7, "upper_mark_eV": -6.4}, "Sb 5p": {"electrons_per_atom": 3.4, "centre_eV": -2.81, "lower_mark_eV": -4.9, "upper_mark_eV": -0.9}}, "states_at_the_fermi_level_per_eV_per_atom": 0.7, "mean_states_per_eV_per_atom_in_ranges_from_the_fermi_level": {"−1.5 to 0 eV": 1.13, "−0.3 to 0 eV": 0.86, "0 to 0.3 eV": 0.58, "0 to 1.5 eV": 1.29}, "shares_at_the_fermi_level_percent": {"U 5f": 55, "Sb 5p": 22, "U 6d": 11, "Cr 3d": 7, "Sb 5s": 2, "the rest": 3}, "states_at_the_fermi_level_per_eV_per_atom_of_its_element": {"U 6d": 0.24, "U 5f": 1.17, "Cr 3d": 0.44, "Sb 5s": 0.02, "Sb 5p": 0.28}}, "ground_state": {"method": "r²SCAN", "program": "our DFT code", "energy_above_hull_meV_per_atom": 0, "magnetic_order": "ferromagnetic"}, "notes_on_the_results": {"notes": ["Part of U 6d lies far down, among the s bands, which pull its lower mark down to −9.3 eV, and can pull its centre too, which comes out at −3.40 eV, so neither is given as a value.", "Within 1.5 eV of the Fermi level the density of states, per eV and atom and averaged over about 0.1 eV, is highest (3.26) at +1.35 eV. Within 1.5 eV of the Fermi level it is lowest (0.32) at +0.55 eV.", "The remaining notes are on the crystal's structure and ground state.", "The ground state's moments on uranium are the spins alone, without the orbital moments that spin–orbit coupling brings. The real moments on uranium, and their order, may be quite different, and in many such metals they vanish."]}, "run_times": {"this_property": ["Our DFT code, r²SCAN single point with density of states (18 atoms, 150 k-points, 704-point k-mesh for the density of states, spin-polarised): 2.0 min on 16 vCPUs (AMD EPYC)."]}}